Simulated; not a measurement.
{"series": "added HF, on Ge(111), with one H on each top Ge atom", "what_changes": "the coverage", "about": "These values are gathered from the members' own records, and the series may have further members that aren't given here. A pair of members is compared in the methods that have both. The methods disagree on it if two put it in opposite orders, each by more than any stated margin, and it's otherwise too close to tell if one is within that margin. Signs are counted likewise. A percentage is null where the mean size is within the margin. Agreement between methods doesn't show that they're right.", "quantities": [{"quantity": "the mean energy of HF(g) → HF(surface, split or whole), in eV", "methods_and_checks": ["r²SCAN+rVV10, on the lowest structures that a search on learned potentials and DFT's relaxations found. A mean or a change counts from the starting surface. RPBE, rev-vdW-DF2 and HSE06 are single points on the r²SCAN+rVV10 structures and lattice, and of those only rev-vdW-DF2 has dispersion. The cell keeps the untreated lattice, so a modified layer can be strained. Energies have no zero-point, thermal or spin–orbit terms, and none is a barrier. Against measurements, r²SCAN+rVV10 overbound atoms on metals by a mean 12% of their bonds (28% for halogens), where RPBE erred by 5%, and its shifts of levels were off by 38%. Both missed our marks. No binding energy was checked on a semiconductor."], "members": [{"member": "0.8 per nm², or 1/9 for each (1×1) cell of the unreconstructed face", "note": "Back bonds broken in the cell: 1. Added atoms that lie beneath a neighbour: 0. Atoms other than H, N, O, S and halogens that lie over 1.2 Å from the starting places that they best match: 1 Ge (up to 1.4 Å). Still whole: 0 of the 1 HF. A whole HF that only dispersion holds didn't count, and would probably be lower.", "r²SCAN+rVV10": 0.26, "RPBE": 0.46, "rev-vdW-DF2": 0.27, "HSE06": 0.48}, {"member": "1.6 per nm², or 2/9 for each (1×1) cell of the unreconstructed face", "note": "Back bonds broken in the cell: 1. Added atoms that lie beneath a neighbour, other than H on N, O or a halogen: 0. Atoms other than H, N, O, S and halogens that lie over 1.2 Å from the starting places that they best match: 1 Ge (up to 1.3 Å). Still whole: 1 of the 2 HF. A whole HF that only dispersion holds didn't count, and might be lower.", "r²SCAN+rVV10": -0.13, "RPBE": 0.12, "rev-vdW-DF2": -0.1, "HSE06": 0.07}, {"member": "2.4 per nm², or 1/3 for each (1×1) cell of the unreconstructed face", "note": "Back bonds broken in the cell: 1. Added atoms that lie beneath a neighbour, other than H on N, O or a halogen: 0. Atoms other than H, N, O, S and halogens that lie over 1.2 Å from the starting places that they best match: 1 Ge (up to 1.2 Å). Still whole: 2 of the 3 HF. A whole HF that only dispersion holds didn't count, and might be lower.", "r²SCAN+rVV10": -0.25, "RPBE": -0.02, "rev-vdW-DF2": -0.22, "HSE06": -0.09}, {"member": "3.2 per nm², or 4/9 for each (1×1) cell of the unreconstructed face", "note": "Back bonds broken in the cell: 1. Added atoms that lie beneath a neighbour, other than H on N, O or a halogen: 0. Atoms other than H, N, O, S and halogens that lie over 1.2 Å from the starting places that they best match: 1 Ge (up to 1.2 Å). Still whole: 3 of the 4 HF. A whole HF that only dispersion holds didn't count, and might be lower.", "r²SCAN+rVV10": -0.32, "RPBE": -0.07, "rev-vdW-DF2": -0.28, "HSE06": -0.16}, {"member": "4.8 per nm², or 2/3 for each (1×1) cell of the unreconstructed face", "note": "Back bonds broken in the cell: 1. Added atoms that lie beneath a neighbour, other than H on N, O or a halogen: 0. Still whole: 5 of the 6 HF. A whole HF that only dispersion holds didn't count, and might be lower.", "r²SCAN+rVV10": -0.35, "RPBE": -0.08, "rev-vdW-DF2": -0.31, "HSE06": -0.19}], "agreement": {"margin": 0.03, "all methods": {"on_each_member's_sign": {"agree": 3, "disagree": 1, "too_close_to_tell": 1}, "on_each_pair's_order": {"agree": 9, "disagree": 0, "too_close_to_tell": 1}}, "RPBE against r²SCAN+rVV10": {"on_each_member's_sign": {"agree": 3, "disagree": 1, "too_close_to_tell": 1}, "on_each_pair's_order": {"agree": 9, "disagree": 0, "too_close_to_tell": 1}, "mean_difference": 0.24, "mean_absolute_difference_as_percent_of_the_mean_size": 91.6, "mean_absolute_difference_in_changes_between_members_as_percent_of_their_mean_size": 11.3}, "rev-vdW-DF2 against r²SCAN+rVV10": {"on_each_member's_sign": {"agree": 5, "disagree": 0}, "on_each_pair's_order": {"agree": 9, "disagree": 0, "too_close_to_tell": 1}, "mean_difference": 0.03, "mean_absolute_difference_as_percent_of_the_mean_size": 11.5, "mean_absolute_difference_in_changes_between_members_as_percent_of_their_mean_size": 5.0}, "HSE06 against r²SCAN+rVV10": {"on_each_member's_sign": {"agree": 4, "disagree": 1}, "on_each_pair's_order": {"agree": 9, "disagree": 0, "too_close_to_tell": 1}, "mean_difference": 0.18, "mean_absolute_difference_as_percent_of_the_mean_size": 68.7, "mean_absolute_difference_in_changes_between_members_as_percent_of_their_mean_size": 11.3}}}, {"quantity": "the rise of the vacuum level over the slab's inside, in eV", "methods_and_checks": ["r²SCAN+rVV10, on the lowest structures that a search on learned potentials and DFT's relaxations found. A mean or a change counts from the starting surface. RPBE, rev-vdW-DF2 and HSE06 are single points on the r²SCAN+rVV10 structures and lattice, and of those only rev-vdW-DF2 has dispersion. The cell keeps the untreated lattice, so a modified layer can be strained. Energies have no zero-point, thermal or spin–orbit terms, and none is a barrier. Against measurements, r²SCAN+rVV10 overbound atoms on metals by a mean 12% of their bonds (28% for halogens), where RPBE erred by 5%, and its shifts of levels were off by 38%. Both missed our marks. No binding energy was checked on a semiconductor. A rebuilt layer's shift of levels depends on the structure that its search ended in, which all the methods share. In 76 such layers a second search moved it by a mean 22% (0.24 eV) in r²SCAN+rVV10, and by up to 2 eV, with a change of sign. It moved 78 plain overlayers' shifts by a mean 4%, and seven of those by 0.05 to 0.5 eV."], "members": [{"member": "0.8 per nm², or 1/9 for each (1×1) cell of the unreconstructed face", "RPBE": 0.48, "rev-vdW-DF2": 0.48, "HSE06": 0.52}, {"member": "1.6 per nm², or 2/9 for each (1×1) cell of the unreconstructed face", "r²SCAN+rVV10": 0.58, "RPBE": 0.56, "rev-vdW-DF2": 0.56, "HSE06": 0.6}, {"member": "2.4 per nm², or 1/3 for each (1×1) cell of the unreconstructed face", "r²SCAN+rVV10": 0.74, "RPBE": 0.72, "rev-vdW-DF2": 0.72, "HSE06": 0.76}, {"member": "3.2 per nm², or 4/9 for each (1×1) cell of the unreconstructed face", "r²SCAN+rVV10": 0.69, "RPBE": 0.67, "rev-vdW-DF2": 0.67, "HSE06": 0.72}, {"member": "4.8 per nm², or 2/3 for each (1×1) cell of the unreconstructed face", "r²SCAN+rVV10": 0.87, "RPBE": 0.84, "rev-vdW-DF2": 0.83, "HSE06": 0.89}]}]}